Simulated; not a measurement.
{"formula": "Pt3Ge", "space_group": "I4/mcm", "property": "plasma frequency and Fermi velocity", "method": {"name": "r²SCAN", "program": "The DFT code and BoltzTraP2 26.3.1", "known_error": "In our tests on 28 metals, its plasma frequencies missed the measured ones by 13% in the median and were mostly too high, most of all in the magnets Fe and FeSn, at 1.7 and 2.6 times the measured."}, "notes": ["BoltzTraP2 interpolated the bands from 1063 irreducible k-points. The sums over the Fermi surface are at 300 K, without spin–orbit coupling. The plasma frequency is Drude's, unscreened. All electrons are taken to have one mean free path λ, which isn't calculated. Correlations that make electrons heavier are left out.", "The remaining notes are on the crystal's structure and ground state.", "A real form can lie above another if it is made at high pressure or temperature. DFT can also misrank two forms, as r²SCAN puts rutile above anatase, and hcp Co above bcc."], "caution": "The crystal's structure or ground state is in some doubt; see the notes after the results.", "structure": {"cell": {"a": 5.531, "c": 7.989}, "sites": [["Pt", "4a", 0, 0, 0.25], ["Pt", "8h", 0.1914, 0.6914, 0], ["Ge", "4b", 0, 0.5, 0.25]], "relaxed_in": "r²SCAN", "starting_structure": "a calculated one from the Materials Project"}, "values": {"plasma_frequency_eV": 1.79, "rms_fermi_velocity_1e5_m_per_s": 3.47, "resistivity_times_mean_free_path_1e-16_ohm_m2": 58.2, "lowest_plasma_frequency_eV": 1.66, "highest_plasma_frequency_eV": 1.85, "resistivity_times_mean_free_path_along_best_axis_1e-16_ohm_m2": 57.0, "resistivity_times_mean_free_path_along_worst_axis_1e-16_ohm_m2": 60.9}, "ground_state": {"method": "r²SCAN", "program": "dft", "energy_above_hull_meV_per_atom": 13, "magnetic_order": "none"}, "notes_on_the_results": {"notes": ["The plasma frequency is 1.85 eV in the ab plane and 1.66 along c, with a root mean square of 1.79.", "The resistivity times λ is 57.0 × 10⁻¹⁶ Ω m² in the ab plane and 60.9 along c, with a harmonic mean of 58.2.", "The remaining notes are on the crystal's structure and ground state.", "Another structure of this formula, one built by analogy with a form of Pt₃Si, in space group C2/m, lies 11 meV per atom below the crystal.", "Spin–orbit coupling takes the ground state's density of states at the Fermi level from 0.17 to 0.20 per eV per atom."]}, "run_times": {"this_property": ["r²SCAN single point with band energies, 2 runs (8 atoms, 7×7×7 k-mesh): 9 s (bands at 66 k-points) and 14 s (bands at 163 k-points) on 4 vCPUs (AMD EPYC).", "r²SCAN single point with band energies, 5 runs (8 atoms, 7×7×7 k-mesh): from 12 s (bands at 320 k-points) to 36 s (bands at 1,063 k-points) on 16 vCPUs, summing to 1.7 min.", "BoltzTraP2, band interpolation and Boltzmann transport, 4 runs (8 atoms): from 4 s (4 bands, 66 irreducible k-points) to 10 s (4 bands, 1,063 irreducible k-points) on 4 vCPUs (AMD EPYC), summing to 22 s.", "Together these used 30 vCPU-minutes."]}}